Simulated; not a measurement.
{"material": "amorphous Al₀.₇B₀.₃O₁.₅ on GaN", "family": "amorphous insulators on GaN and silicon carbide", "design": {"channel": "GaN", "host": "Al", "guest": "B", "share": 0.3, "nitrogen": 0}, "what": "one periodic stack of amorphous Al₀.₇B₀.₃O₁.₅ and GaN(0001), with two interfaces", "formula": "Al38Ga120B16H18N120O90", "method": "Quenched from the melt with the learned potential PET-MAD, and partly relaxed in r²SCAN with the channel's inner planes held. The barriers use this stack's line-up, HSE06 edges for the channel, and dielectric-dependent PBE0 edges for the vibrating glass. The channel is two mirrored halves, whose backs are capped with hydrogen and face each other across a gap.", "check_against_measurements": {"summary": "Barriers for holes were compared with 18 photoemission values from three groups, mostly of simple oxides on GaN. A change of insulator within one group's values was 0.63 eV off, against 1.03 eV for predicting no change, but among the metal oxides alone it was hardly better than predicting no change. Barriers for electrons failed the same check (1.6 eV off, no better than no change), and oxynitrides, the interface's own dipole and the other properties are unchecked.", "properties": {"barrier for holes": {"bar": "missed, with an error in a change of 0.63 eV, where 0.5 was allowed and predicting no change gives 1.03", "least_change_taken_as_resolved": "0.65 eV"}}, "failed": {"barrier for electrons": "an error in a change of 1.63 eV, against a bar of 0.50 and 1.60 for predicting no change"}}, "known_limit": "Against 12 measured cases on GaN and SiC, ten of this method's conduction edges were within about 0.8 eV, as often high as low. MgO's was about 3 eV too low, and that of an oxide of Al and Ti 1.5 eV too high. So a change in the barrier for electrons between insulators was no better than predicting none.", "caveats": ["By our own rule, a cell is partly crystallised if its cations' strongest Bragg peak is over half a perfect crystal's. Glassy ones have 0.15 to 0.4 of it, and some lie between.", "The hybrid's gaps of these glasses can miss those of real films by about 2 eV either way. Silica's is 9.9 eV against a measured 8.9 (Afanas'ev and Stesmans, 2000), and MgO's barriers on GaN are 2.3 eV for holes and 0.1 for electrons, against a measured 1.2 and 2.8 (Supardan and colleagues, 2019)."], "against_photoemission": "This very pair wasn't compared. In the check's Al₂O₃ on GaN, the insulator's conduction edge over the channel's valence edge is 0.13 eV above the median of 3 series of measurements (whose values span 0.8 eV), and the barrier for holes is within 0.1 eV of the median of 2 series of measurements (whose values span 0.8 eV). This design may miss by another amount.", "quench_ps": 13.8, "partly_crystallised": false, "strongest_bragg_peak_of_the_cations": 0.221, "barriers_ev": {"electrons": 3.667, "holes": 1.339}, "r2scan_gap_at_one_k_point_ev": 1.087, "largest_force_left_ev_angstrom": 0.055, "structure_from_learned_potential": {"lattice_angstrom": [[9.567, 5.524, 0.0], [-9.567, 5.524, 0.0], [0.0, 0.0, 47.41]], "sites_fractional": [["Ga", 0.0051, 0.5075, 0.5916], ["Ga", 0.1707, 0.837, 0.5926], ["Ga", 0.0054, 0.0035, 0.5938], ["Ga", 0.1599, 0.3363, 0.5915], ["Ga", 0.334, 0.6721, 0.5915], ["Ga", 0.3352, 0.1743, 0.5912], ["Ga", 0.5022, 0.4995, 0.5898], ["Ga", 0.6627, 0.8266, 0.5917], ["Ga", 0.5081, 0.0014, 0.5901], ["Ga", 0.6588, 0.3339, 0.5911], ["Ga", 0.8332, 0.6679, 0.5899], ["Ga", 0.8366, 0.1784, 0.5935], ["N", 0.1702, 0.6747, 0.5772], ["N", 0.3383, 0.0057, 0.58], ["N", 0.1654, 0.1692, 0.5783], ["N", 0.3326, 0.502, 0.5797], ["N", 0.5026, 0.834, 0.5767], ["N", 0.4979, 0.3341, 0.5759], ["N", 0.6672, 0.6666, 0.5766], ["N", 0.8344, 0.0031, 0.5824], ["N", 0.6698, 0.1729, 0.5777], ["N", 0.8314, 0.4992, 0.5792], ["N", 0.0033, 0.8374, 0.5792], ["N", 0.9984, 0.3379, 0.577], ["Ga", 0.1672, 0.6678, 0.5367], ["Ga", 0.334, 0.0007, 0.5376], ["Ga", 0.1663, 0.1669, 0.5372], ["Ga", 0.3329, 0.5003, 0.5374], ["Ga", 0.5002, 0.8331, 0.5364], ["Ga", 0.4999, 0.3331, 0.5358], ["Ga", 0.6666, 0.6668, 0.5362], ["Ga", 0.8337, 0.0009, 0.5384], ["Ga", 0.6677, 0.1679, 0.5369], ["Ga", 0.8332, 0.4992, 0.5373], ["Ga", 0.0011, 0.8345, 0.5373], ["Ga", 0.9994, 0.3337, 0.5367], ["N", 0.0, 0.5, 0.5235], ["N", 0.1667, 0.8333, 0.5235], ["N", 0.0, 0.0, 0.5235], ["N", 0.1667, 0.3333, 0.5235], ["N", 0.3333, 0.6667, 0.5235], ["N", 0.3333, 0.1667, 0.5235], ["N", 0.5, 0.5, 0.5235], ["N", 0.6667, 0.8333, 0.5235], ["N", 0.5, 0.0, 0.5235], ["N", 0.6667, 0.3333, 0.5235], ["N", 0.8333, 0.6667, 0.5235], ["N", 0.8333, 0.1667, 0.5235], ["Ga", 0.0, 0.5, 0.4822], ["Ga", 0.1667, 0.8333, 0.4822], ["Ga", 0.0, 0.0, 0.4822], ["Ga", 0.1667, 0.3333, 0.4822], ["Ga", 0.3333, 0.6667, 0.4822], ["Ga", 0.3333, 0.1667, 0.4822], ["Ga", 0.5, 0.5, 0.4822], ["Ga", 0.6667, 0.8333, 0.4822], ["Ga", 0.5, 0.0, 0.4822], ["Ga", 0.6667, 0.3333, 0.4822], ["Ga", 0.8333, 0.6667, 0.4822], ["Ga", 0.8333, 0.1667, 0.4822], ["N", 0.1667, 0.6667, 0.4687], ["N", 0.3333, 1.0, 0.4687], ["N", 0.1667, 0.1667, 0.4687], ["N", 0.3333, 0.5, 0.4687], ["N", 0.5, 0.8333, 0.4687], ["N", 0.5, 0.3333, 0.4687], ["N", 0.6667, 0.6667, 0.4687], ["N", 0.8333, 1.0, 0.4687], ["N", 0.6667, 0.1667, 0.4687], ["N", 0.8333, 0.5, 0.4687], ["N", 0.0, 0.8333, 0.4687], ["N", 1.0, 0.3333, 0.4687], ["Ga", 0.1667, 0.6667, 0.4275], ["Ga", 0.3333, 1.0, 0.4275], ["Ga", 0.1667, 0.1667, 0.4275], ["Ga", 0.3333, 0.5, 0.4275], ["Ga", 0.5, 0.8333, 0.4275], ["Ga", 0.5, 0.3333, 0.4275], ["Ga", 0.6667, 0.6667, 0.4275], ["Ga", 0.8333, 1.0, 0.4275], ["Ga", 0.6667, 0.1667, 0.4275], ["Ga", 0.8333, 0.5, 0.4275], ["Ga", 0.0, 0.8333, 0.4275], ["Ga", 1.0, 0.3333, 0.4275], ["N", 0.0, 0.5, 0.414], ["N", 0.1667, 0.8333, 0.414], ["N", 0.0, 0.0, 0.414], ["N", 0.1667, 0.3333, 0.414], ["N", 0.3333, 0.6667, 0.414], ["N", 0.3333, 0.1667, 0.414], ["N", 0.5, 0.5, 0.414], ["N", 0.6667, 0.8333, 0.414], ["N", 0.5, 0.0, 0.414], ["N", 0.6667, 0.3333, 0.414], ["N", 0.8333, 0.6667, 0.414], ["N", 0.8333, 0.1667, 0.414], ["Ga", 0.0, 0.5, 0.3727], ["Ga", 0.1667, 0.8333, 0.3727], ["Ga", 0.0, 0.0, 0.3727], ["Ga", 0.1667, 0.3333, 0.3727], ["Ga", 0.3333, 0.6667, 0.3727], ["Ga", 0.3333, 0.1667, 0.3727], ["Ga", 0.5, 0.5, 0.3727], ["Ga", 0.6667, 0.8333, 0.3727], ["Ga", 0.5, 0.0, 0.3727], ["Ga", 0.6667, 0.3333, 0.3727], ["Ga", 0.8333, 0.6667, 0.3727], ["Ga", 0.8333, 0.1667, 0.3727], ["N", 0.1667, 0.6667, 0.3592], ["N", 0.3333, 1.0, 0.3592], ["N", 0.1667, 0.1667, 0.3592], ["N", 0.3333, 0.5, 0.3592], ["N", 0.5, 0.8333, 0.3592], ["N", 0.5, 0.3333, 0.3592], ["N", 0.6667, 0.6667, 0.3592], ["N", 0.8333, 1.0, 0.3592], ["N", 0.6667, 0.1667, 0.3592], ["N", 0.8333, 0.5, 0.3592], ["N", 0.0, 0.8333, 0.3592], ["N", 1.0, 0.3333, 0.3592], ["H", 0.3333, 1.0, 0.3377], ["H", 0.1667, 0.1667, 0.3377], ["H", 0.3333, 0.5, 0.3377], ["H", 0.5, 0.8333, 0.3377], ["H", 0.6667, 0.6667, 0.3377], ["H", 0.6667, 0.1667, 0.3377], ["H", 0.8333, 0.5, 0.3377], ["H", 0.0, 0.8333, 0.3377], ["H", 1.0, 0.3333, 0.3377], ["Ga", 0.9955, 0.4936, 0.0003], ["Ga", 0.1604, 0.8237, 0.9959], ["Ga", 0.9922, 0.9945, 0.9989], ["Ga", 0.1581, 0.3363, 0.0017], ["Ga", 0.3397, 0.6636, 0.9976], ["Ga", 0.3199, 0.1573, 0.0003], ["Ga", 0.4984, 0.4953, 0.0074], ["Ga", 0.6725, 0.8338, 0.0019], ["Ga", 0.4962, 0.0017, 0.0025], ["Ga", 0.6654, 0.3295, 0.001], ["Ga", 0.8319, 0.6611, 0.9998], ["Ga", 0.8318, 0.1628, 0.0021], ["N", 0.1698, 0.6615, 0.0113], ["N", 0.3225, 0.9927, 0.0134], ["N", 0.1589, 0.1662, 0.0122], ["N", 0.3327, 0.4975, 0.0143], ["N", 0.5007, 0.8334, 0.0122], ["N", 0.4923, 0.3238, 0.0133], ["N", 0.6654, 0.6611, 0.0146], ["N", 0.8335, 0.9964, 0.0155], ["N", 0.6644, 0.1652, 0.0148], ["N", 0.8292, 0.4967, 0.0143], ["N", 0.9981, 0.829, 0.0126], ["N", 0.9954, 0.3321, 0.0162], ["Ga", 0.1671, 0.6665, 0.0534], ["Ga", 0.3305, 0.9979, 0.0546], ["Ga", 0.1648, 0.1662, 0.0544], ["Ga", 0.3316, 0.5002, 0.0558], ["Ga", 0.4998, 0.8329, 0.0544], ["Ga", 0.4992, 0.3303, 0.0556], ["Ga", 0.6688, 0.6675, 0.0559], ["Ga", 0.8345, 0.0002, 0.0556], ["Ga", 0.6673, 0.1668, 0.0555], ["Ga", 0.8334, 0.5001, 0.055], ["Ga", 0.0007, 0.833, 0.0538], ["Ga", 0.9992, 0.3336, 0.0559], ["N", 0.0, 0.5, 0.0683], ["N", 0.1667, 0.8333, 0.0683], ["N", 0.0, 0.0, 0.0683], ["N", 0.1667, 0.3333, 0.0683], ["N", 0.3333, 0.6667, 0.0683], ["N", 0.3333, 0.1667, 0.0683], ["N", 0.5, 0.5, 0.0683], ["N", 0.6667, 0.8333, 0.0683], ["N", 0.5, 0.0, 0.0683], ["N", 0.6667, 0.3333, 0.0683], ["N", 0.8333, 0.6667, 0.0683], ["N", 0.8333, 0.1667, 0.0683], ["Ga", 0.0, 0.5, 0.1096], ["Ga", 0.1667, 0.8333, 0.1096], ["Ga", 0.0, 0.0, 0.1096], ["Ga", 0.1667, 0.3333, 0.1096], ["Ga", 0.3333, 0.6667, 0.1096], ["Ga", 0.3333, 0.1667, 0.1096], ["Ga", 0.5, 0.5, 0.1096], ["Ga", 0.6667, 0.8333, 0.1096], ["Ga", 0.5, 0.0, 0.1096], ["Ga", 0.6667, 0.3333, 0.1096], ["Ga", 0.8333, 0.6667, 0.1096], ["Ga", 0.8333, 0.1667, 0.1096], ["N", 0.1667, 0.6667, 0.1231], ["N", 0.3333, 1.0, 0.1231], ["N", 0.1667, 0.1667, 0.1231], ["N", 0.3333, 0.5, 0.1231], ["N", 0.5, 0.8333, 0.1231], ["N", 0.5, 0.3333, 0.1231], ["N", 0.6667, 0.6667, 0.1231], ["N", 0.8333, 1.0, 0.1231], ["N", 0.6667, 0.1667, 0.1231], ["N", 0.8333, 0.5, 0.1231], ["N", 0.0, 0.8333, 0.1231], ["N", 1.0, 0.3333, 0.1231], ["Ga", 0.1667, 0.6667, 0.1643], ["Ga", 0.3333, 1.0, 0.1643], ["Ga", 0.1667, 0.1667, 0.1643], ["Ga", 0.3333, 0.5, 0.1643], ["Ga", 0.5, 0.8333, 0.1643], ["Ga", 0.5, 0.3333, 0.1643], ["Ga", 0.6667, 0.6667, 0.1643], ["Ga", 0.8333, 1.0, 0.1643], ["Ga", 0.6667, 0.1667, 0.1643], ["Ga", 0.8333, 0.5, 0.1643], ["Ga", 0.0, 0.8333, 0.1643], ["Ga", 1.0, 0.3333, 0.1643], ["N", 0.0, 0.5, 0.1778], ["N", 0.1667, 0.8333, 0.1778], ["N", 0.0, 0.0, 0.1778], ["N", 0.1667, 0.3333, 0.1778], ["N", 0.3333, 0.6667, 0.1778], ["N", 0.3333, 0.1667, 0.1778], ["N", 0.5, 0.5, 0.1778], ["N", 0.6667, 0.8333, 0.1778], ["N", 0.5, 0.0, 0.1778], ["N", 0.6667, 0.3333, 0.1778], ["N", 0.8333, 0.6667, 0.1778], ["N", 0.8333, 0.1667, 0.1778], ["Ga", 0.0, 0.5, 0.2191], ["Ga", 0.1667, 0.8333, 0.2191], ["Ga", 0.0, 0.0, 0.2191], ["Ga", 0.1667, 0.3333, 0.2191], ["Ga", 0.3333, 0.6667, 0.2191], ["Ga", 0.3333, 0.1667, 0.2191], ["Ga", 0.5, 0.5, 0.2191], ["Ga", 0.6667, 0.8333, 0.2191], ["Ga", 0.5, 0.0, 0.2191], ["Ga", 0.6667, 0.3333, 0.2191], ["Ga", 0.8333, 0.6667, 0.2191], ["Ga", 0.8333, 0.1667, 0.2191], ["N", 0.1667, 0.6667, 0.2326], ["N", 0.3333, 1.0, 0.2326], ["N", 0.1667, 0.1667, 0.2326], ["N", 0.3333, 0.5, 0.2326], ["N", 0.5, 0.8333, 0.2326], ["N", 0.5, 0.3333, 0.2326], ["N", 0.6667, 0.6667, 0.2326], ["N", 0.8333, 1.0, 0.2326], ["N", 0.6667, 0.1667, 0.2326], ["N", 0.8333, 0.5, 0.2326], ["N", 0.0, 0.8333, 0.2326], ["N", 1.0, 0.3333, 0.2326], ["H", 0.3333, 1.0, 0.2541], ["H", 0.1667, 0.1667, 0.2541], ["H", 0.3333, 0.5, 0.2541], ["H", 0.5, 0.8333, 0.2541], ["H", 0.6667, 0.6667, 0.2541], ["H", 0.6667, 0.1667, 0.2541], ["H", 0.8333, 0.5, 0.2541], ["H", 0.0, 0.8333, 0.2541], ["H", 1.0, 0.3333, 0.2541], ["O", 0.4876, 0.0594, 0.9658], ["O", 0.3773, 0.0319, 0.7169], ["B", 0.0325, 0.9385, 0.895], ["O", 0.7155, 0.5258, 0.7522], ["O", 0.7106, 0.3512, 0.7244], ["O", 0.3576, 0.7244, 0.6287], ["Al", 0.0795, 0.2371, 0.7781], ["Al", 0.3712, 0.3969, 0.6895], ["Al", 0.8886, 0.9441, 0.8103], ["O", 0.3773, 0.3925, 0.9321], ["O", 0.5372, 0.9628, 0.7291], ["O", 0.9036, 0.7441, 0.7709], ["O", 0.2186, 0.1169, 0.7253], ["Al", 0.0331, 0.7628, 0.7955], ["B", 0.3024, 0.9918, 0.7739], ["O", 0.7092, 0.8165, 0.9652], ["O", 0.9622, 0.7396, 0.6668], ["Al", 0.0734, 0.4774, 0.7731], ["O", 0.6413, 0.3405, 0.9619], ["Al", 0.7734, 0.2942, 0.6986], ["O", 0.1722, 0.0564, 0.9055], ["O", 0.972, 0.6409, 0.7198], ["Al", 0.0752, 0.1323, 0.7083], ["O", 0.5882, 0.2828, 0.6293], ["O", 0.0007, 0.9739, 0.96], ["Al", 0.3425, 0.2681, 0.7493], ["O", 0.3535, 0.9185, 0.7609], ["O", 0.5271, 0.5553, 0.8843], ["B", 0.5279, 0.0232, 0.941], ["O", 0.075, 0.883, 0.8711], ["B", 0.2748, 0.5029, 0.734], ["O", 0.5316, 0.777, 0.8152], ["O", 0.5314, 0.4732, 0.6276], ["O", 0.8701, 0.321, 0.9189], ["B", 0.6383, 0.406, 0.736], ["O", 0.8448, 0.0167, 0.8365], ["Al", 0.5712, 0.6149, 0.6512], ["O", 0.3145, 0.4054, 0.7256], ["Al", 0.2586, 0.7643, 0.6516], ["O", 0.9374, 0.4474, 0.9637], ["B", 0.9518, 0.2735, 0.7307], ["O", 0.4069, 0.6486, 0.9607], ["Al", 0.9724, 0.3037, 0.9469], ["O", 0.8768, 0.4272, 0.6735], ["Al", 0.0959, 0.9106, 0.6558], ["O", 0.0214, 0.6054, 0.7801], ["B", 0.0415, 0.8293, 0.8444], ["O", 0.0555, 0.5331, 0.628], ["O", 0.8775, 0.1775, 0.8833], ["B", 0.8281, 0.5455, 0.8976], ["Al", 0.1745, 0.2017, 0.645], ["O", 0.2052, 0.9888, 0.6835], ["O", 0.3388, 0.2299, 0.6293], ["O", 0.7061, 0.2535, 0.8813], ["O", 0.0317, 0.2092, 0.7393], ["O", 0.0303, 0.3401, 0.7956], ["Al", 0.3556, 0.4055, 0.8953], ["O", 0.6905, 0.7406, 0.9179], ["B", 0.4255, 0.9712, 0.7363], ["Al", 0.2906, 0.1503, 0.8696], ["Al", 0.7835, 0.9912, 0.8694], ["O", 0.9435, 0.9963, 0.8887], ["Al", 0.4807, 0.2057, 0.947], ["O", 0.5124, 0.1045, 0.9198], ["O", 0.2472, 0.5033, 0.9068], ["O", 0.9436, 0.5846, 0.9143], ["Al", 0.8407, 0.8018, 0.9427], ["O", 0.1116, 0.4239, 0.6787], ["B", 0.834, 0.7037, 0.6548], ["Al", 0.0404, 0.1849, 0.8918], ["Al", 0.2506, 0.8432, 0.865], ["O", 0.9658, 0.3884, 0.7434], ["Al", 0.976, 0.6025, 0.6861], ["Al", 0.724, 0.7058, 0.7604], ["B", 0.2656, 0.043, 0.7084], ["O", 0.2149, 0.7628, 0.9007], ["O", 0.264, 0.5874, 0.7135], ["O", 0.4509, 0.3011, 0.8823], ["Al", 0.3136, 0.6756, 0.8947], ["O", 0.36, 0.1339, 0.7741], ["O", 0.2549, 0.2771, 0.7793], ["Al", 0.5558, 0.9784, 0.6931], ["O", 0.1234, 0.773, 0.8365], ["Al", 0.8122, 0.475, 0.9447], ["Al", 0.659, 0.1792, 0.6428], ["Al", 0.5285, 0.8481, 0.6468], ["B", 0.8172, 0.2545, 0.8942], ["O", 0.5725, 0.9353, 0.939], ["Al", 0.0852, 0.7518, 0.9251], ["O", 0.608, 0.9884, 0.8672], ["O", 0.8658, 0.2112, 0.7087], ["O", 0.3525, 0.7531, 0.8606], ["O", 0.3707, 0.0266, 0.8699], ["B", 0.1821, 0.5497, 0.6906], ["O", 0.3085, 0.1582, 0.9597], ["O", 0.1833, 0.9286, 0.79], ["O", 0.6559, 0.7964, 0.8698], ["O", 0.9428, 0.9853, 0.6924], ["O", 0.1514, 0.4034, 0.9655], ["O", 0.0625, 0.0211, 0.6334], ["B", 0.6035, 0.7495, 0.7955], ["O", 0.1575, 0.7965, 0.9582], ["O", 0.5631, 0.6334, 0.7803], ["Al", 0.9016, 0.6021, 0.752], ["O", 0.9777, 0.8307, 0.9167], ["O", 0.4141, 0.8776, 0.6701], ["B", 0.4831, 0.3322, 0.6417], ["O", 0.7452, 0.8473, 0.7887], ["O", 0.1977, 0.2413, 0.6807], ["O", 0.483, 0.7246, 0.9066], ["O", 0.5001, 0.348, 0.7325], ["O", 0.6391, 0.1526, 0.6789], ["O", 0.6476, 0.898, 0.6781], ["O", 0.1554, 0.6559, 0.679], ["O", 0.1076, 0.3, 0.6292], ["O", 0.7933, 0.5569, 0.871], ["Al", 0.9979, 0.3843, 0.649], ["O", 0.7217, 0.7748, 0.7282], ["B", 0.5967, 0.7053, 0.8933], ["Al", 0.53, 0.8237, 0.8489], ["O", 0.2478, 0.1239, 0.8348], ["O", 0.578, 0.0096, 0.6267], ["Al", 0.5469, 0.0957, 0.8811], ["O", 0.8357, 0.2434, 0.6311], ["O", 0.8315, 0.6461, 0.9604], ["O", 0.4327, 0.5592, 0.6734], ["O", 0.7063, 0.467, 0.9145], ["O", 0.8116, 0.6748, 0.6276], ["O", 0.607, 0.7617, 0.6286], ["Al", 0.5698, 0.7757, 0.9405], ["Al", 0.6135, 0.4549, 0.8826], ["O", 0.2374, 0.5124, 0.7603], ["O", 0.4793, 0.3429, 0.6704], ["O", 0.7323, 0.7018, 0.6715], ["O", 0.1834, 0.8496, 0.6325], ["Al", 0.2955, 0.485, 0.9423], ["O", 0.8575, 0.1584, 0.9657], ["O", 0.0674, 0.2164, 0.9285], ["Al", 0.2181, 0.1193, 0.7994], ["Al", 0.7669, 0.8545, 0.6965], ["Al", 0.1437, 0.1118, 0.9398], ["O", 0.0352, 0.0697, 0.7922], ["O", 0.9543, 0.8269, 0.8241], ["O", 0.2089, 0.2715, 0.8771]]}, "structure_after_r2scan": {"lattice_angstrom": [[9.567, 5.524, 0.0], [-9.567, 5.524, 0.0], [0.0, 0.0, 47.41]], "sites_fractional": [["Ga", 0.0053, 0.5061, 0.5913], ["Ga", 0.1707, 0.837, 0.595], ["Ga", 0.007, 0.0028, 0.5942], ["Ga", 0.1615, 0.3366, 0.5911], ["Ga", 0.3334, 0.6747, 0.5929], ["Ga", 0.3368, 0.1729, 0.5909], ["Ga", 0.5026, 0.4987, 0.5896], ["Ga", 0.6632, 0.8261, 0.5914], ["Ga", 0.5093, 0.0012, 0.5908], ["Ga", 0.6606, 0.3337, 0.5911], ["Ga", 0.8344, 0.6666, 0.5898], ["Ga", 0.8375, 0.1777, 0.5936], ["N", 0.1707, 0.6763, 0.5778], ["N", 0.3387, 0.004, 0.5803], ["N", 0.167, 0.1689, 0.5783], ["N", 0.334, 0.5045, 0.5801], ["N", 0.5033, 0.8342, 0.5769], ["N", 0.4993, 0.3336, 0.5758], ["N", 0.6683, 0.6662, 0.5766], ["N", 0.8356, 0.0024, 0.5823], ["N", 0.6708, 0.1723, 0.5778], ["N", 0.8321, 0.4983, 0.5787], ["N", 0.0044, 0.8368, 0.5796], ["N", 0.9992, 0.3364, 0.5768], ["Ga", 0.1676, 0.6687, 0.5373], ["Ga", 0.3337, 0.9999, 0.5381], ["Ga", 0.1664, 0.1669, 0.5373], ["Ga", 0.333, 0.5011, 0.5378], ["Ga", 0.5001, 0.8331, 0.5367], ["Ga", 0.5001, 0.333, 0.5359], ["Ga", 0.6668, 0.6668, 0.5363], ["Ga", 0.8341, 0.001, 0.5386], ["Ga", 0.6677, 0.1677, 0.5371], ["Ga", 0.8332, 0.499, 0.5373], ["Ga", 0.0018, 0.8346, 0.5378], ["Ga", 0.9994, 0.3335, 0.5367], ["N", 0.0, 0.5, 0.5235], ["N", 0.1667, 0.8333, 0.5235], ["N", 0.0, 0.0, 0.5235], ["N", 0.1667, 0.3333, 0.5235], ["N", 0.3333, 0.6667, 0.5235], ["N", 0.3333, 0.1667, 0.5235], ["N", 0.5, 0.5, 0.5235], ["N", 0.6667, 0.8333, 0.5235], ["N", 0.5, 0.0, 0.5235], ["N", 0.6667, 0.3333, 0.5235], ["N", 0.8333, 0.6667, 0.5235], ["N", 0.8333, 0.1667, 0.5235], ["Ga", 0.0, 0.5, 0.4822], ["Ga", 0.1667, 0.8333, 0.4822], ["Ga", 0.0, 0.0, 0.4822], ["Ga", 0.1667, 0.3333, 0.4822], ["Ga", 0.3333, 0.6667, 0.4822], ["Ga", 0.3333, 0.1667, 0.4822], ["Ga", 0.5, 0.5, 0.4822], ["Ga", 0.6667, 0.8333, 0.4822], ["Ga", 0.5, 0.0, 0.4822], ["Ga", 0.6667, 0.3333, 0.4822], ["Ga", 0.8333, 0.6667, 0.4822], ["Ga", 0.8333, 0.1667, 0.4822], ["N", 0.1667, 0.6667, 0.4687], ["N", 0.3333, 1.0, 0.4687], ["N", 0.1667, 0.1667, 0.4687], ["N", 0.3333, 0.5, 0.4687], ["N", 0.5, 0.8333, 0.4687], ["N", 0.5, 0.3333, 0.4687], ["N", 0.6667, 0.6667, 0.4687], ["N", 0.8333, 1.0, 0.4687], ["N", 0.6667, 0.1667, 0.4687], ["N", 0.8333, 0.5, 0.4687], ["N", 0.0, 0.8333, 0.4687], ["N", 1.0, 0.3333, 0.4687], ["Ga", 0.1667, 0.6667, 0.4275], ["Ga", 0.3333, 1.0, 0.4275], ["Ga", 0.1667, 0.1667, 0.4275], ["Ga", 0.3333, 0.5, 0.4275], ["Ga", 0.5, 0.8333, 0.4275], ["Ga", 0.5, 0.3333, 0.4275], ["Ga", 0.6667, 0.6667, 0.4275], ["Ga", 0.8333, 1.0, 0.4275], ["Ga", 0.6667, 0.1667, 0.4275], ["Ga", 0.8333, 0.5, 0.4275], ["Ga", 0.0, 0.8333, 0.4275], ["Ga", 1.0, 0.3333, 0.4275], ["N", 0.0, 0.5, 0.414], ["N", 0.1667, 0.8333, 0.414], ["N", 0.0, 0.0, 0.414], ["N", 0.1667, 0.3333, 0.414], ["N", 0.3333, 0.6667, 0.414], ["N", 0.3333, 0.1667, 0.414], ["N", 0.5, 0.5, 0.414], ["N", 0.6667, 0.8333, 0.414], ["N", 0.5, 0.0, 0.414], ["N", 0.6667, 0.3333, 0.414], ["N", 0.8333, 0.6667, 0.414], ["N", 0.8333, 0.1667, 0.414], ["Ga", 0.0, 0.5, 0.3727], ["Ga", 0.1667, 0.8333, 0.3727], ["Ga", 0.0, 0.0, 0.3727], ["Ga", 0.1667, 0.3333, 0.3727], ["Ga", 0.3333, 0.6667, 0.3727], ["Ga", 0.3333, 0.1667, 0.3727], ["Ga", 0.5, 0.5, 0.3727], ["Ga", 0.6667, 0.8333, 0.3727], ["Ga", 0.5, 0.0, 0.3727], ["Ga", 0.6667, 0.3333, 0.3727], ["Ga", 0.8333, 0.6667, 0.3727], ["Ga", 0.8333, 0.1667, 0.3727], ["N", 0.1667, 0.6667, 0.3592], ["N", 0.3333, 1.0, 0.3592], ["N", 0.1667, 0.1667, 0.3592], ["N", 0.3333, 0.5, 0.3592], ["N", 0.5, 0.8333, 0.3592], ["N", 0.5, 0.3333, 0.3592], ["N", 0.6667, 0.6667, 0.3592], ["N", 0.8333, 1.0, 0.3592], ["N", 0.6667, 0.1667, 0.3592], ["N", 0.8333, 0.5, 0.3592], ["N", 0.0, 0.8333, 0.3592], ["N", 1.0, 0.3333, 0.3592], ["H", 0.3333, 1.0, 0.3377], ["H", 0.1667, 0.1667, 0.3377], ["H", 0.3333, 0.5, 0.3377], ["H", 0.5, 0.8333, 0.3377], ["H", 0.6667, 0.6667, 0.3377], ["H", 0.6667, 0.1667, 0.3377], ["H", 0.8333, 0.5, 0.3377], ["H", 0.0, 0.8333, 0.3377], ["H", 1.0, 0.3333, 0.3377], ["Ga", 0.9956, 0.4938, 0.9996], ["Ga", 0.1616, 0.8243, 0.9956], ["Ga", 0.9936, 0.9958, 0.9985], ["Ga", 0.1595, 0.3379, 0.0009], ["Ga", 0.3411, 0.6649, 0.997], ["Ga", 0.3216, 0.1586, 0.9996], ["Ga", 0.4994, 0.4968, 0.0065], ["Ga", 0.6733, 0.835, 0.0013], ["Ga", 0.4974, 0.0036, 0.0018], ["Ga", 0.6663, 0.3312, 0.0006], ["Ga", 0.8329, 0.6631, 0.9997], ["Ga", 0.8336, 0.1642, 0.0011], ["N", 0.1703, 0.6617, 0.0111], ["N", 0.3239, 0.994, 0.013], ["N", 0.1606, 0.1676, 0.0119], ["N", 0.3336, 0.4989, 0.014], ["N", 0.5018, 0.8353, 0.0119], ["N", 0.4931, 0.3253, 0.0132], ["N", 0.6662, 0.6625, 0.0144], ["N", 0.8347, 0.9979, 0.0152], ["N", 0.6662, 0.1667, 0.0143], ["N", 0.8302, 0.4982, 0.0141], ["N", 0.9997, 0.8305, 0.0125], ["N", 0.9969, 0.3332, 0.0157], ["Ga", 0.1671, 0.6663, 0.0532], ["Ga", 0.3305, 0.998, 0.0543], ["Ga", 0.1649, 0.1665, 0.0541], ["Ga", 0.3317, 0.5002, 0.0554], ["Ga", 0.4998, 0.8333, 0.0542], ["Ga", 0.4992, 0.3306, 0.0553], ["Ga", 0.6687, 0.6675, 0.0556], ["Ga", 0.8346, 0.0005, 0.0553], ["Ga", 0.6676, 0.167, 0.0551], ["Ga", 0.8336, 0.5002, 0.0548], ["Ga", 0.0009, 0.8333, 0.0537], ["Ga", 0.9992, 0.3337, 0.0555], ["N", 0.0, 0.5, 0.0683], ["N", 0.1667, 0.8333, 0.0683], ["N", 0.0, 0.0, 0.0683], ["N", 0.1667, 0.3333, 0.0683], ["N", 0.3333, 0.6667, 0.0683], ["N", 0.3333, 0.1667, 0.0683], ["N", 0.5, 0.5, 0.0683], ["N", 0.6667, 0.8333, 0.0683], ["N", 0.5, 0.0, 0.0683], ["N", 0.6667, 0.3333, 0.0683], ["N", 0.8333, 0.6667, 0.0683], ["N", 0.8333, 0.1667, 0.0683], ["Ga", 0.0, 0.5, 0.1096], ["Ga", 0.1667, 0.8333, 0.1096], ["Ga", 0.0, 0.0, 0.1096], ["Ga", 0.1667, 0.3333, 0.1096], ["Ga", 0.3333, 0.6667, 0.1096], ["Ga", 0.3333, 0.1667, 0.1096], ["Ga", 0.5, 0.5, 0.1096], ["Ga", 0.6667, 0.8333, 0.1096], ["Ga", 0.5, 0.0, 0.1096], ["Ga", 0.6667, 0.3333, 0.1096], ["Ga", 0.8333, 0.6667, 0.1096], ["Ga", 0.8333, 0.1667, 0.1096], ["N", 0.1667, 0.6667, 0.1231], ["N", 0.3333, 1.0, 0.1231], ["N", 0.1667, 0.1667, 0.1231], ["N", 0.3333, 0.5, 0.1231], ["N", 0.5, 0.8333, 0.1231], ["N", 0.5, 0.3333, 0.1231], ["N", 0.6667, 0.6667, 0.1231], ["N", 0.8333, 1.0, 0.1231], ["N", 0.6667, 0.1667, 0.1231], ["N", 0.8333, 0.5, 0.1231], ["N", 0.0, 0.8333, 0.1231], ["N", 1.0, 0.3333, 0.1231], ["Ga", 0.1667, 0.6667, 0.1643], ["Ga", 0.3333, 1.0, 0.1643], ["Ga", 0.1667, 0.1667, 0.1643], ["Ga", 0.3333, 0.5, 0.1643], ["Ga", 0.5, 0.8333, 0.1643], ["Ga", 0.5, 0.3333, 0.1643], ["Ga", 0.6667, 0.6667, 0.1643], ["Ga", 0.8333, 1.0, 0.1643], ["Ga", 0.6667, 0.1667, 0.1643], ["Ga", 0.8333, 0.5, 0.1643], ["Ga", 0.0, 0.8333, 0.1643], ["Ga", 1.0, 0.3333, 0.1643], ["N", 0.0, 0.5, 0.1778], ["N", 0.1667, 0.8333, 0.1778], ["N", 0.0, 0.0, 0.1778], ["N", 0.1667, 0.3333, 0.1778], ["N", 0.3333, 0.6667, 0.1778], ["N", 0.3333, 0.1667, 0.1778], ["N", 0.5, 0.5, 0.1778], ["N", 0.6667, 0.8333, 0.1778], ["N", 0.5, 0.0, 0.1778], ["N", 0.6667, 0.3333, 0.1778], ["N", 0.8333, 0.6667, 0.1778], ["N", 0.8333, 0.1667, 0.1778], ["Ga", 0.0, 0.5, 0.2191], ["Ga", 0.1667, 0.8333, 0.2191], ["Ga", 0.0, 0.0, 0.2191], ["Ga", 0.1667, 0.3333, 0.2191], ["Ga", 0.3333, 0.6667, 0.2191], ["Ga", 0.3333, 0.1667, 0.2191], ["Ga", 0.5, 0.5, 0.2191], ["Ga", 0.6667, 0.8333, 0.2191], ["Ga", 0.5, 0.0, 0.2191], ["Ga", 0.6667, 0.3333, 0.2191], ["Ga", 0.8333, 0.6667, 0.2191], ["Ga", 0.8333, 0.1667, 0.2191], ["N", 0.1667, 0.6667, 0.2326], ["N", 0.3333, 1.0, 0.2326], ["N", 0.1667, 0.1667, 0.2326], ["N", 0.3333, 0.5, 0.2326], ["N", 0.5, 0.8333, 0.2326], ["N", 0.5, 0.3333, 0.2326], ["N", 0.6667, 0.6667, 0.2326], ["N", 0.8333, 1.0, 0.2326], ["N", 0.6667, 0.1667, 0.2326], ["N", 0.8333, 0.5, 0.2326], ["N", 0.0, 0.8333, 0.2326], ["N", 1.0, 0.3333, 0.2326], ["H", 0.3333, 1.0, 0.2541], ["H", 0.1667, 0.1667, 0.2541], ["H", 0.3333, 0.5, 0.2541], ["H", 0.5, 0.8333, 0.2541], ["H", 0.6667, 0.6667, 0.2541], ["H", 0.6667, 0.1667, 0.2541], ["H", 0.8333, 0.5, 0.2541], ["H", 0.0, 0.8333, 0.2541], ["H", 1.0, 0.3333, 0.2541], ["O", 0.4919, 0.0644, 0.9652], ["O", 0.392, 0.0235, 0.7191], ["B", 0.0402, 0.9372, 0.894], ["O", 0.7294, 0.5317, 0.7504], ["O", 0.7282, 0.348, 0.7266], ["O", 0.3612, 0.7422, 0.6293], ["Al", 0.0799, 0.2199, 0.7759], ["Al", 0.3745, 0.3939, 0.6881], ["Al", 0.8947, 0.9345, 0.8095], ["O", 0.3869, 0.3963, 0.9318], ["O", 0.5633, 0.9679, 0.7305], ["O", 0.9183, 0.7444, 0.7709], ["O", 0.2335, 0.1102, 0.7246], ["Al", 0.0447, 0.7546, 0.7955], ["B", 0.3199, 0.9885, 0.7753], ["O", 0.7129, 0.8197, 0.9648], ["O", 0.9626, 0.7276, 0.6666], ["Al", 0.0784, 0.4661, 0.7697], ["O", 0.643, 0.3456, 0.9617], ["Al", 0.7899, 0.2932, 0.6998], ["O", 0.1798, 0.055, 0.9049], ["O", 0.9887, 0.6404, 0.7194], ["Al", 0.091, 0.1183, 0.7069], ["O", 0.5936, 0.2835, 0.6295], ["O", 0.0034, 0.9745, 0.9597], ["Al", 0.3529, 0.2637, 0.7491], ["O", 0.3834, 0.9229, 0.7638], ["O", 0.5355, 0.5572, 0.8842], ["B", 0.5329, 0.0278, 0.9404], ["O", 0.0824, 0.8768, 0.8708], ["B", 0.2858, 0.4995, 0.7332], ["O", 0.5361, 0.7646, 0.8144], ["O", 0.5338, 0.471, 0.6272], ["O", 0.8899, 0.3256, 0.9164], ["B", 0.6524, 0.403, 0.7368], ["O", 0.8496, 0.0108, 0.8345], ["Al", 0.575, 0.6131, 0.6504], ["O", 0.3258, 0.4008, 0.7246], ["Al", 0.2736, 0.7909, 0.6546], ["O", 0.9361, 0.4459, 0.9631], ["B", 0.9647, 0.2588, 0.7272], ["O", 0.4114, 0.6503, 0.9603], ["Al", 0.9782, 0.3039, 0.9455], ["O", 0.888, 0.4241, 0.6743], ["Al", 0.0825, 0.9142, 0.661], ["O", 0.0283, 0.5955, 0.7785], ["B", 0.0454, 0.821, 0.8442], ["O", 0.0534, 0.5262, 0.6274], ["O", 0.8855, 0.174, 0.8816], ["B", 0.8349, 0.5452, 0.8974], ["Al", 0.1793, 0.2007, 0.6436], ["O", 0.22, 0.9695, 0.6848], ["O", 0.3434, 0.2291, 0.6288], ["O", 0.7155, 0.2516, 0.8806], ["O", 0.0391, 0.1899, 0.7365], ["O", 0.0235, 0.3216, 0.7909], ["Al", 0.3639, 0.4068, 0.8948], ["O", 0.6977, 0.7463, 0.9175], ["B", 0.4494, 0.9714, 0.7384], ["Al", 0.2994, 0.152, 0.8686], ["Al", 0.7912, 0.9901, 0.8675], ["O", 0.9531, 0.9955, 0.8868], ["Al", 0.4847, 0.2107, 0.9459], ["O", 0.5191, 0.1092, 0.919], ["O", 0.2555, 0.5041, 0.9061], ["O", 0.9483, 0.587, 0.9148], ["Al", 0.8457, 0.8055, 0.9422], ["O", 0.1244, 0.4231, 0.6775], ["B", 0.8352, 0.6904, 0.6545], ["Al", 0.0482, 0.1835, 0.8907], ["Al", 0.2567, 0.8434, 0.8646], ["O", 0.9875, 0.3809, 0.7377], ["Al", 0.9899, 0.6003, 0.6857], ["Al", 0.7376, 0.7079, 0.7595], ["B", 0.2813, 0.0314, 0.7094], ["O", 0.2215, 0.7628, 0.9004], ["O", 0.2774, 0.5849, 0.7125], ["O", 0.4592, 0.3028, 0.8816], ["Al", 0.3197, 0.6757, 0.8938], ["O", 0.3691, 0.1293, 0.7749], ["O", 0.257, 0.2674, 0.778], ["Al", 0.5804, 0.9841, 0.6945], ["O", 0.1279, 0.7651, 0.8361], ["Al", 0.8147, 0.4827, 0.9451], ["Al", 0.6659, 0.1818, 0.6436], ["Al", 0.5363, 0.8518, 0.647], ["B", 0.8288, 0.254, 0.8925], ["O", 0.5772, 0.9393, 0.9388], ["Al", 0.092, 0.7539, 0.9245], ["O", 0.6149, 0.9884, 0.8652], ["O", 0.8721, 0.1931, 0.7061], ["O", 0.3588, 0.7533, 0.8598], ["O", 0.3783, 0.027, 0.8692], ["B", 0.1964, 0.5494, 0.6893], ["O", 0.3111, 0.1593, 0.9591], ["O", 0.1958, 0.92, 0.7898], ["O", 0.6623, 0.7965, 0.869], ["O", 0.9709, 0.9659, 0.6876], ["O", 0.1551, 0.4038, 0.9645], ["O", 0.0637, 0.0211, 0.6335], ["B", 0.6075, 0.7398, 0.7939], ["O", 0.1605, 0.7967, 0.958], ["O", 0.5683, 0.629, 0.7769], ["Al", 0.9147, 0.6057, 0.7511], ["O", 0.9836, 0.8322, 0.9165], ["O", 0.4337, 0.8838, 0.6726], ["B", 0.4882, 0.3307, 0.6414], ["O", 0.7513, 0.8378, 0.7881], ["O", 0.2037, 0.2321, 0.6797], ["O", 0.4894, 0.7276, 0.9059], ["O", 0.5139, 0.3402, 0.7345], ["O", 0.6503, 0.1564, 0.6798], ["O", 0.6686, 0.9035, 0.6776], ["O", 0.1689, 0.6556, 0.6781], ["O", 0.1126, 0.3002, 0.6288], ["O", 0.8022, 0.5578, 0.8708], ["Al", 0.0056, 0.3817, 0.6486], ["O", 0.7548, 0.7914, 0.7278], ["B", 0.604, 0.7079, 0.8928], ["Al", 0.536, 0.8217, 0.8474], ["O", 0.2511, 0.1196, 0.8342], ["O", 0.5834, 0.0129, 0.6272], ["Al", 0.5553, 0.0954, 0.8799], ["O", 0.8402, 0.2412, 0.6312], ["O", 0.8334, 0.6494, 0.9604], ["O", 0.434, 0.555, 0.6719], ["O", 0.7113, 0.4651, 0.914], ["O", 0.809, 0.6593, 0.6275], ["O", 0.6073, 0.7598, 0.6285], ["Al", 0.5752, 0.7801, 0.9397], ["Al", 0.6216, 0.4571, 0.8817], ["O", 0.2477, 0.5089, 0.7593], ["O", 0.4844, 0.341, 0.6702], ["O", 0.7356, 0.6963, 0.6709], ["O", 0.1831, 0.858, 0.6346], ["Al", 0.302, 0.4864, 0.9417], ["O", 0.8624, 0.1606, 0.9648], ["O", 0.0731, 0.2134, 0.9276], ["Al", 0.224, 0.1116, 0.7986], ["Al", 0.783, 0.8513, 0.6946], ["Al", 0.147, 0.1082, 0.939], ["O", 0.0409, 0.0565, 0.7908], ["O", 0.9594, 0.8191, 0.8239], ["O", 0.218, 0.2717, 0.8766]]}, "definitions": "The barrier for holes is the channel's valence edge less the insulator's, and that for electrons is the insulator's conduction edge less the channel's. By our own rule, the glass's valence edge passes over one filled level for every 20 anions, which in oxides usually puts it 0.2 to 0.7 eV under the highest, and with nitrogen can put it further. Its conduction edge passes over up to as many empty levels that are spread over fewer than ten atoms.", "run_times": ["r²SCAN and HSE06 on the channel's crystal (4 atoms): 11 s on 16 vCPUs (Intel Xeon).", "melt, quench and vibrations of the glass with PET-MAD, 6 runs (125 atoms): 1,975 to 2,068 s each on 4 vCPUs (AMD EPYC).", "r²SCAN relaxation of the glass in the DFT code, 6 runs (125 atoms): 173 to 475 s each on 16 vCPUs (AMD EPYC, Intel Xeon).", "levels of the glass in the DFT code, once with HSE06 and twice with dielectric-dependent PBE0, 6 runs (125 atoms): 209 to 806 s each on 16 vCPUs (AMD EPYC).", "melt and quench of the insulator on the channel with PET-MAD, 10 runs (312 atoms): 1,537 to 1,995 s each on 16 vCPUs (AMD EPYC).", "r²SCAN relaxation of the stack in the DFT code, 10 runs (402 atoms): 448 to 1,365 s each on 16 vCPUs (AMD EPYC, Intel Xeon)."]}